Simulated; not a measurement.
{"material": "amorphous Hf₅₇La₄₃ oxynitride with 28% N", "nominal_atomic_percent": {"Hf": 22.22, "La": 16.76, "N": 17.09, "O": 43.94}, "how_its_cells_were_made": "The learned potential PET-MAD-S 1.6 cooled 6 melts of about 100 atoms (starting temperature 4300 to 4500 K) at 95 to 99 K/ps, with its pressure corrected to DFT's, to 45% of their starting temperature, and then to 300 K in a few ps. VASP, in r²SCAN+rVV10 without spin, then relaxed each glass's atoms and volume at 0 K. Springs kept the hot anions from pairing. So fast a quench leaves more disorder than a real glass has, and the composition may really crystallise or unmix.", "cell": "Number 3 of 6. One cell's values scatter about the glass's.", "atoms_in_the_cell": {"Hf": 22, "La": 17, "N": 17, "O": 44}, "structure": {"method": "A learned potential's quench, last relaxed in r²SCAN+rVV10 by our DFT code.", "cubic_cell_side_angstrom": 11.445, "positions_angstrom": {"Hf": [[6.7, 0.74, 11.32], [3.66, 0.98, 10.05], [10.68, 0.65, 6.47], [10.47, 5.91, 11.08], [2.03, 6.79, 4.98], [2.57, 9.67, 7.17], [2.49, 9.79, 4.08], [8.19, 0.21, 8.53], [11.14, 6.43, 2.54], [8.67, 9.54, 6.37], [5.52, 9.69, 5.88], [2.51, 7.03, 1.87], [5.17, 7.01, 3.69], [4.55, 3.81, 0.99], [8.01, 6.1, 8.24], [5.08, 6.62, 6.86], [10.57, 0.69, 3.36], [1.32, 8.15, 10.55], [8.11, 3.58, 6.41], [10.77, 9.1, 3.93], [7.92, 10.58, 3.13], [4.97, 9.46, 1.07]], "La": [[8.11, 3.31, 2.28], [3.58, 3.95, 4.14], [11.27, 7.61, 7.55], [1.96, 4.43, 8.6], [8.28, 6.56, 4.81], [4.26, 6.54, 10.3], [9.51, 9.44, 11.41], [11.35, 4.16, 5.38], [1.53, 11.11, 1.22], [9.76, 3.08, 9.3], [0.42, 0.06, 9.24], [5.64, 3.51, 9.3], [5.03, 0.87, 3.31], [5.68, 9.48, 9.21], [2.97, 1.45, 6.6], [7.16, 6.69, 0.91], [1.12, 3.34, 0.74]], "N": [[6.09, 7.83, 5.32], [6.98, 10.29, 7.27], [9.94, 10.8, 4.99], [0.03, 4.38, 10.21], [10.6, 7.0, 4.38], [3.02, 8.4, 0.33], [8.91, 7.6, 7.12], [6.59, 11.0, 1.61], [3.66, 10.64, 5.48], [1.46, 5.59, 3.32], [3.94, 6.01, 5.25], [1.37, 8.73, 5.6], [4.28, 8.52, 7.37], [3.26, 7.99, 3.5], [1.88, 1.17, 10.87], [5.89, 8.22, 11.19], [9.82, 10.54, 7.72]], "O": [[0.84, 6.59, 0.6], [9.61, 4.7, 7.05], [3.54, 10.67, 2.42], [1.29, 9.18, 8.7], [0.06, 1.51, 1.81], [0.78, 10.81, 3.53], [1.09, 11.36, 6.83], [5.01, 2.12, 11.28], [6.77, 5.8, 3.09], [5.99, 8.37, 2.44], [3.07, 2.87, 2.06], [4.25, 5.26, 8.23], [6.31, 6.96, 8.65], [6.47, 1.2, 9.21], [10.26, 4.8, 1.52], [8.76, 3.95, 4.59], [3.31, 11.15, 8.5], [1.08, 5.89, 6.59], [10.77, 7.65, 10.02], [3.59, 2.47, 8.65], [8.74, 1.73, 7.08], [9.72, 0.84, 9.79], [8.58, 1.1, 3.11], [4.14, 5.76, 1.95], [8.7, 5.76, 10.13], [6.5, 10.87, 4.5], [9.51, 7.35, 1.12], [3.17, 4.34, 10.98], [7.7, 10.61, 10.28], [5.8, 3.04, 2.46], [5.9, 4.92, 11.3], [4.62, 2.15, 5.15], [0.28, 9.94, 11.12], [7.66, 3.93, 8.44], [4.79, 10.93, 10.97], [2.04, 3.39, 5.77], [0.01, 2.22, 7.79], [7.89, 2.25, 0.24], [6.89, 5.31, 6.5], [8.6, 8.85, 4.19], [9.86, 10.24, 2.23], [2.03, 6.7, 9.4], [0.65, 8.32, 2.52], [11.0, 1.92, 4.85]]}}, "density": {"method": "The volume that VASP's r²SCAN+rVV10 gave after the learned potential's quench.", "known_error": "It was 4% from the measured density (root mean square) in 45 oxide glasses and dense films.", "g_per_cm3": 8.01}, "thermal_conductivity": {"method": "Calculated by the harmonic theory of Allen and Feldman, in r²SCAN+rVV10 without spin, by our plane-wave PAW DFT code. That relaxed the cell's atoms again at its volume, to 0.003 eV/Å, and found its force constants by perturbation theory, at 500 eV and Γ. They were interpolated to 4×4×4 wavevectors, with the long-ranged forces of the Born charges. A mode's diffusivity sums its couplings to the others by the heat flux, and we gave that sum's delta function a Gaussian's standard deviation of 0.95 meV, which is four spacings of the lower half of the modes. The modes have Bose–Einstein statistics, and the structure is frozen at every temperature. Anharmonicity, the long free paths of sound waves, any electrons' heat and a film's interfaces are left out.", "known_error": "It usually reads low, and it failed its check on films. For about 55 bulk oxide glasses at room temperature, it gave a median 0.8 of the measured value, and 0.65 to 1.1 for eight in ten. About a quarter of those were measured as diffusivities, which we multiplied by our own heat capacities. For 19 oxide and nitride films the median was 0.8 too, but that range was 0.5 to 1.6, and it predicted the changes between one laboratory's films no better than assuming none. In–Zn and In–Ga–Zn oxides read 0.45 to 0.75, and no oxide of Hf or Zr could be checked. Other temperatures are nearly unchecked, and the cold values can be much lower still, as Si₃N₄'s was at 100 K.", "at_300_k_w_per_m_k": 0.691, "along_x_y_and_z_at_300_k_w_per_m_k": [0.678, 0.657, 0.736], "by_temperature_w_per_m_k": {"100 K": 0.374, "150 K": 0.496, "200 K": 0.585, "250 K": 0.647, "300 K": 0.691, "400 K": 0.743, "500 K": 0.771, "600 K": 0.788}}, "dielectric_response": {"method": "Perturbation theory in r²SCAN+rVV10 by our DFT code, on a shifted 2×2×2 mesh, with the ions' part from the harmonic modes at Γ. One soft mode can dominate that part in a cell.", "known_error": "These weren't themselves checked against measurements. In 356 oxide cells both constants were a median 2% above those of a method in VASP, whose static constant erred by about 25% against measured oxides. That one was 1.6 to 1.8 times too high for five of nine films with much La or Zr, and only 0.4 to 0.6 of the four highest measured constants, those of Nb₂O₅, SrTa₂O₆, LaLuO₃ and a bismuth borate.", "electronic_dielectric_constant": 5.01, "static_dielectric_constant": 26.3, "mean_born_charges_e": {"Hf": 4.61, "La": 4.22, "N": -3.19, "O": -2.7}}, "run_times": ["r²SCAN+rVV10 relaxation, perturbation theory with a field and Allen–Feldman sums in our DFT code (100 atoms): 845 s on 16 vCPUs (AMD EPYC)."]}